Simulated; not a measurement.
{"formula": "LiCdCoF6", "space_group": "C2/c", "property": "lattice thermal conductivity", "of": {"temperature_K": 300}, "method": {"name": "harmonic phonons by finite displacements in r²SCAN+U", "program": "Our DFT code for the forces and phonopy 4.13 for the interpolation, with our own scripts for the force constants and sums", "known_error": "In our tests of r²SCAN, 11 of 136 crystals with a measured structure had an imaginary mode, and in 7 crystals whose lowest mode was at 20i to 73i cm⁻¹, VASP's lay within 9 cm⁻¹ of it."}, "notes": ["The remaining notes are on the crystal's structure and ground state.", "In our tests on five chlorides and bromides, the gap in r²SCAN with a U was up to 1.5 eV too narrow. We have tested no fluoride, whose gap may be several eV too narrow.", "r²SCAN+U can choose the wrong magnetic order, or give one to a crystal that really has none.", "With a U, an order of the d orbitals can distort a crystal far more than it really does."], "caution": "Some of these results are doubtful; see the notes after them.", "structure": {"cell": {"a": 5.112, "b": 8.707, "c": 9.604, "beta": 90.04}, "sites": [["Li", "4e", 0, 0.3305, 0.25], ["Cd", "4a", 0, 0, 0], ["Co", "4e", 0, 0.6662, 0.25], ["F", "8f", 0.1451, 0.4938, 0.8618], ["F", "8f", 0.1698, 0.1846, 0.8625], ["F", "8f", 0.1853, 0.1737, 0.3622]], "relaxed_in": "r²SCAN+U (U = 2.3 eV on Co)", "starting_structure": "a calculated one from the Materials Project"}, "values": {"conductivity_W_per_m_K": null}, "ground_state": {"method": "r²SCAN+U", "program": "our DFT code", "energy_above_hull_meV_per_atom": 9, "magnetic_order": "antiferromagnetic"}, "notes_on_the_results": {"notes": ["No conductivity was calculated, since the Boltzmann equation needs every phonon to be real.", "There are imaginary modes at 4 of the 6 wavevectors that were calculated. The lowest calculated mode is 76i cm⁻¹ at Γ. It has 86% of its kinetic energy on F. So the crystal would distort at 0 K, unless zero-point motion prevents it. Heat can make such a structure stable, which harmonic phonons can't show.", "Its d or f orbitals are ordered, and how its modes split depends on which of their states the search found.", "The remaining notes are on the crystal's structure and ground state.", "The crystal's relaxation began in space group P-31c with 18 atoms in the primitive cell, and didn't keep that symmetry."]}, "run_times": {"this_property": ["Our DFT code, r²SCAN+U single point, 134 runs (spin-polarised): from 26 s (18 atoms, 128 k-points) to 3.8 min (36 atoms, 64 k-points) on 16 vCPUs, summing to 3.4 h.", "Our DFT code, PBEsol+U single point, 4 runs (18 atoms, spin-polarised): from 11 s (24 k-points, light settings) to 20 s (48 k-points) on 4 vCPUs (AMD EPYC), summing to 61 s.", "Our DFT code, PBEsol+U search for the lowest filling of the orbitals, 2 runs (18 atoms, 16 k-points, spin-polarised, light settings): 12 to 47 s each on 4 vCPUs (AMD EPYC).", "Our DFT code, PBEsol+U relaxation, 2 runs (18 atoms, spin-polarised): 13 s (48 k-points, 9 steps) and 26 s (180 k-points, 2 steps) on 16 vCPUs (AMD EPYC).", "Our DFT code, PBEsol+U single point with band energies, 2 runs (18 atoms, 180 k-points, spin-polarised): 19 s (bands at 11 k-points) and 29 s (bands at 80 k-points) on 16 vCPUs (AMD EPYC).", "Our DFT code, PBEsol+U DFPT permittivity and Born charges with their ground state (18 atoms, 75 k-points, 144-point k-mesh for the field's response in a reduced basis, spin-polarised): 4.8 min on 16 vCPUs (AMD EPYC).", "phonopy, phonon spectrum and thermal properties from given force constants (18 atoms): 5 s on 4 vCPUs (AMD EPYC).", "phonopy, phonon density of states from given force constants (18 atoms): 3 s on 4 vCPUs (AMD EPYC).", "Together these used 57 vCPU-hours."]}}